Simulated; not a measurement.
{"material": "amorphous Al₅₈Hf₄₂ oxide", "family": "amorphous high-κ oxides", "design": {"base": "Al", "second": "Hf", "second_percent": 42, "third": null, "third_percent": 0, "fourth": null, "fourth_percent": 0, "nitrogen": 0}, "nominal_atomic_percent": {"Al": 21.4, "Hf": 15.5, "O": 63.1}, "method": "One cell of this glass, which learned potentials quenched from the melt and DFT then relaxed. One cell's values scatter about the glass's. Springs kept the hot anions from pairing. So fast a quench leaves more disorder than a real glass has, and the composition may really crystallise or unmix. VASP then calculated the cells in r²SCAN+rVV10 at one k-point, without spin. A cell counts as relaxed if no force is over 0.15 eV/Å. A learned potential proposes how the ions follow a strain or a field, and directions in which it slides are pinned. That can leave one cell's modulus a fifth too high. The moduli are Voigt's averages, an upper bound. Neighbours are counted within 1.32 times the cation's usual distance to its three nearest anions, and their means are over the cations. The mean bond length averages each kind of bond's median. The formation energy is from the elements' crystals and molecules, whose runs had their own cutoff and k-meshes, with no correction. The electrons' responses are plain r²SCAN's. The spectrum is of independent electrons on a finer mesh, with the empty bands raised by HSE06's shift. Tauc's line is fitted where α is 30,000 to 200,000 per cm, and no gap is given where it ends well below the cells' lowest transitions. The index is at 633 nm, from ε∞ in a finite field, with that spectrum's dispersion.", "check_against_measurements": {"summary": "Against measurements on dense films and bulk glasses of oxides and oxynitrides, this method's mean error, and its root-mean-square error in a change, were: density 1% low and 5% (45 cases); Young's modulus 18% low and 21% (29 cases); index 1% high and 3% (34 cases); dielectric constant κ 3% low and 37% (76 cases); Tauc gap 13% low and 23% (31 cases, and 1 with no value). Over amorphous materials of all sorts, they were 1% high and 2% for 50 bond lengths, and 1% high and 13% for 53 coordination numbers. No formation energy or thermal conductivity was compared.", "properties": {"density": {"bar": "met", "least_change_taken_as_resolved": "12%"}, "Young's modulus": {"bar": "missed, with an error in a change of 21% (23% among films), against a bar of 11% and 64% for predicting no change", "least_change_taken_as_resolved": "26%"}, "refractive index": {"bar": "missed, with an error in a change of 4.1% among films, against a bar of 3.5% and 19% for predicting no change", "least_change_taken_as_resolved": "7%"}, "dielectric constant κ": {"bar": "missed, with an error in a change of 37% (45% among films), against a bar of 15% and 90% for predicting no change", "least_change_taken_as_resolved": "57%"}, "Tauc gap": {"bar": "missed, with an error in a change of 23%, against a bar of 9% and 39% for predicting no change", "least_change_taken_as_resolved": "26%"}, "mean bond length": {"bar": "missed, with an error in a change of 2.7% among films, against a bar of 2% and 22% for predicting no change", "least_change_taken_as_resolved": "4%"}, "mean coordination number": {"bar": "missed, with an error in a change of 13% (15% among films), against a bar of 10% and 69% for predicting no change", "least_change_taken_as_resolved": "17%"}}}, "atoms_in_the_cell": {"Al": 22, "Hf": 16, "O": 65}, "density_g_per_cm3": 6.261, "youngs_modulus_gpa": 166.413, "mean_coordination": 5.421, "mean_bond_length_angstrom": 1.961, "formation_energy_ev_per_atom": -3.45, "bulk_modulus_gpa": 130.673, "shear_modulus_gpa": 64.614, "failures": [], "structure_from_the_learned_potential": {"cubic_cell_side_angstrom": 10.615, "positions_angstrom": {"Al": [[8.61, 7.626, 4.038], [3.323, 4.95, 9.526], [3.072, 9.398, 5.19], [10.526, 3.5, 6.589], [8.262, 2.274, 5.187], [5.17, 9.201, 8.202], [2.675, 8.017, 0.058], [2.554, 3.705, 4.749], [6.491, 0.878, 7.279], [3.409, 2.331, 1.144], [6.567, 4.302, 9.226], [6.952, 8.616, 1.528], [4.31, 10.219, 0.343], [0.676, 6.108, 5.284], [8.246, 0.535, 2.467], [7.98, 8.779, 6.952], [2.311, 2.493, 7.769], [9.511, 0.732, 7.668], [2.027, 0.111, 2.211], [4.628, 1.807, 8.822], [4.035, 1.596, 5.646], [3.425, 6.547, 4.131]], "Hf": [[2.178, 9.822, 8.089], [0.339, 6.966, 8.294], [7.954, 7.103, 9.46], [8.284, 5.641, 6.424], [6.018, 9.082, 4.645], [5.482, 1.472, 3.038], [0.042, 0.058, 4.956], [7.743, 1.961, 10.438], [5.596, 4.374, 4.198], [5.234, 5.107, 1.093], [0.239, 2.574, 2.25], [8.453, 5.337, 1.64], [9.908, 10.138, 10.514], [10.55, 4.233, 9.577], [0.517, 8.195, 2.683], [2.099, 5.349, 1.665]], "O": [[4.173, 8.062, 4.548], [9.514, 8.337, 9.804], [9.002, 7.362, 7.565], [5.663, 0.213, 8.692], [9.583, 6.383, 4.982], [9.307, 3.88, 2.544], [0.725, 2.983, 8.149], [2.844, 9.5, 1.052], [0.332, 0.071, 8.749], [5.615, 9.619, 1.247], [7.096, 4.26, 0.343], [5.113, 5.157, 9.603], [6.653, 5.276, 2.683], [1.575, 8.26, 9.258], [4.0, 5.827, 2.631], [4.28, 1.362, 10.541], [4.352, 0.057, 4.826], [1.192, 7.182, 6.585], [6.726, 8.31, 8.344], [6.293, 2.592, 9.096], [6.797, 10.601, 3.623], [3.697, 0.927, 2.344], [6.534, 5.209, 5.631], [1.349, 7.167, 1.17], [1.911, 9.395, 3.702], [1.87, 3.81, 3.073], [4.984, 3.261, 1.993], [1.639, 6.606, 3.813], [9.084, 1.238, 3.935], [9.399, 6.973, 2.486], [8.975, 3.11, 9.499], [9.359, 5.767, 10.316], [3.832, 9.103, 6.973], [9.465, 1.366, 1.136], [1.019, 1.132, 3.512], [1.658, 10.073, 6.138], [2.51, 2.38, 6.026], [9.328, 9.901, 6.632], [7.992, 1.577, 6.837], [3.527, 3.415, 8.589], [3.26, 4.056, 0.532], [3.484, 6.421, 0.198], [6.711, 2.657, 4.364], [0.458, 9.819, 1.539], [6.984, 1.555, 1.664], [7.512, 7.802, 5.529], [7.034, 8.048, 3.198], [10.392, 1.648, 6.276], [3.71, 5.094, 5.059], [8.488, 0.488, 9.262], [5.121, 1.899, 6.925], [3.002, 0.972, 8.298], [10.087, 5.095, 7.617], [0.642, 4.161, 0.838], [9.767, 9.026, 4.049], [8.951, 3.797, 5.767], [1.71, 1.673, 1.101], [1.621, 5.499, 9.113], [4.214, 2.74, 4.325], [6.547, 9.909, 6.438], [3.959, 9.077, 9.543], [8.347, 9.706, 1.356], [7.443, 5.447, 8.299], [1.051, 4.405, 5.54], [6.968, 7.064, 0.61]]}}, "structure_relaxed_by_dft": {"cubic_cell_side_angstrom": 10.599, "positions_angstrom": {"Al": [[8.599, 7.617, 4.028], [3.324, 4.935, 9.511], [3.075, 9.39, 5.171], [10.5, 3.505, 6.59], [8.226, 2.285, 5.168], [5.168, 9.185, 8.161], [2.672, 8.004, 0.059], [2.54, 3.695, 4.754], [6.494, 0.891, 7.306], [3.409, 2.336, 1.16], [6.559, 4.284, 9.193], [6.941, 8.596, 1.534], [4.314, 10.207, 0.315], [0.674, 6.111, 5.274], [8.24, 0.528, 2.465], [7.971, 8.773, 6.952], [2.298, 2.474, 7.767], [9.501, 0.743, 7.659], [2.024, 0.109, 2.203], [4.611, 1.806, 8.811], [4.024, 1.59, 5.634], [3.42, 6.538, 4.133]], "Hf": [[2.185, 9.792, 8.071], [0.327, 6.961, 8.29], [7.933, 7.085, 9.445], [8.254, 5.641, 6.4], [6.012, 9.07, 4.649], [5.473, 1.458, 3.036], [0.036, 0.06, 4.96], [7.719, 1.958, 10.433], [5.552, 4.371, 4.162], [5.238, 5.124, 1.082], [0.239, 2.563, 2.253], [8.442, 5.322, 1.634], [9.901, 10.125, 10.488], [10.536, 4.232, 9.571], [0.521, 8.185, 2.675], [2.097, 5.34, 1.665]], "O": [[4.173, 8.049, 4.535], [9.497, 8.32, 9.785], [8.987, 7.35, 7.556], [5.65, 0.204, 8.702], [9.568, 6.38, 4.97], [9.284, 3.861, 2.549], [0.719, 2.98, 8.146], [2.846, 9.5, 1.033], [0.338, 0.07, 8.722], [5.604, 9.597, 1.236], [7.091, 4.23, 0.324], [5.111, 5.141, 9.583], [6.654, 5.265, 2.661], [1.565, 8.25, 9.255], [4.019, 5.793, 2.654], [4.284, 1.371, 10.534], [4.361, 0.06, 4.803], [1.179, 7.197, 6.572], [6.713, 8.289, 8.328], [6.292, 2.575, 9.047], [6.808, 10.577, 3.62], [3.673, 0.937, 2.352], [6.516, 5.225, 5.577], [1.354, 7.161, 1.162], [1.922, 9.372, 3.684], [1.867, 3.801, 3.076], [4.983, 3.257, 1.999], [1.638, 6.599, 3.802], [9.066, 1.244, 3.934], [9.384, 6.957, 2.479], [8.975, 3.09, 9.493], [9.333, 5.754, 10.295], [3.833, 9.093, 6.938], [9.45, 1.354, 1.132], [1.022, 1.126, 3.507], [1.673, 10.077, 6.118], [2.503, 2.374, 6.027], [9.321, 9.89, 6.622], [7.984, 1.578, 6.816], [3.519, 3.395, 8.587], [3.254, 4.053, 0.539], [3.496, 6.415, 0.224], [6.677, 2.653, 4.355], [0.461, 9.81, 1.531], [6.98, 1.549, 1.669], [7.508, 7.8, 5.524], [7.016, 8.026, 3.202], [10.387, 1.657, 6.269], [3.686, 5.087, 5.07], [8.47, 0.481, 9.237], [5.102, 1.874, 6.921], [2.995, 0.961, 8.305], [10.075, 5.093, 7.614], [0.629, 4.167, 0.854], [9.753, 9.019, 4.038], [8.926, 3.799, 5.763], [1.702, 1.681, 1.087], [1.63, 5.495, 9.117], [4.187, 2.737, 4.318], [6.537, 9.903, 6.451], [3.945, 9.054, 9.503], [8.341, 9.679, 1.355], [7.431, 5.434, 8.276], [1.043, 4.408, 5.538], [6.947, 7.042, 0.615]]}}, "run_times": ["melt and quench on the learned potential PET-MAD-S 1.6 (with VASP's single points, to correct its pressure), 6 runs (100 to 103 atoms): 4,979 to 7,519 s each on 4 vCPUs (AMD EPYC, Intel Xeon).", "r²SCAN+rVV10 relaxation in VASP, 6 runs (100 to 103 atoms): 258 to 501 s each on 16 vCPUs (AMD EPYC, Intel Xeon).", "r²SCAN response to a field in VASP, 4 runs (103 atoms): 669 to 1,270 s each on 16 vCPUs (AMD EPYC, Intel Xeon).", "r²SCAN+rVV10 force constants in VASP, 4 runs (103 atoms): 448 to 1,754 s each on 16 vCPUs (AMD EPYC, Intel Xeon).", "r²SCAN+rVV10 elastic constants in VASP, 6 runs (100 to 103 atoms): 654 to 1,549 s each on 16 vCPUs (AMD EPYC, Intel Xeon).", "HSE06 levels in VASP, 4 runs (103 atoms): 117 to 196 s each on 16 vCPUs (AMD EPYC, Intel Xeon).", "r²SCAN optical spectrum in VASP, 4 runs (103 atoms): 422 to 688 s each on 16 vCPUs (AMD EPYC, Intel Xeon)."]}